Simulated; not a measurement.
{"formula": "Bi(SeO3)Cl", "space_group": "Pnma", "property": "relaxed structure and formation energy", "method": {"name": "r²SCAN", "program": "dft", "known_error": "On oxides and halides in our tests, it missed measured formation enthalpies by 0.07 eV per atom and volumes by 1% on average. Its competing phases and elements may have used any of our builds. Put on one zero, their energies agreed within 0.13 meV per atom in nine of ten, but about one magnetic run in fifty ended in another state."}, "notes": ["The values with spin–orbit coupling rest on a further run, with no atom moved. All the others leave it out. In our tests on four compounds of Pb, formation energies lay 0.12 eV per atom below measured enthalpies on average without the coupling, and 0.03 below with it.", "The hull is built from a list of measured and predicted phases of these elements, in the same method. Most of those were relaxed by a learned potential and then loosely by DFT, which in a few left the potential's cell as it was.", "Without spin–orbit coupling, which lowers free atoms of Tl, Pb, Bi and Po, the cohesive energy is too high.", "A label such as O1 counts that element's sites, in the structure's order.", "With spin–orbit coupling a gap in r²SCAN is usually too narrow, so it needn't be nearer the real one than the gap without."], "values": {"formation_energy_eV_per_atom": -1.097, "energy_above_hull_meV_per_atom": 0, "cohesive_energy_eV_per_atom": 3.54, "band_gap_eV": 4.24, "gap_is_direct": false, "least_direct_gap_eV": 4.35, "density_g_per_cm3": 5.54, "volume_Å3_per_atom": 18.54, "magnetic_order": "none", "formation_energy_with_spin_orbit_eV_per_atom": -1.01, "band_gap_with_spin_orbit_eV": 3.36, "least_direct_gap_with_spin_orbit_eV": 3.44, "dimensions_of_bonding": 3, "is_polar": false, "nearest_neighbours_Å": {"Se–O": 1.7, "Bi–O": 2.23, "Bi–Cl": 2.97}, "neighbours": {"Bi": "5 O (1 at 2.23, 2 at 2.27 and 2 at 2.67 Å) and 3 Cl (2 at 2.97 and 1 at 3.12 Å)", "Se": "3 O (1 at 1.70 and 2 at 1.72 Å) [SeO₃ trigonal pyramid]", "Cl": "3 Bi (2 at 2.97 and 1 at 3.12 Å)", "O1": "1 Se at 1.70 Å and 1 Bi at 2.23 Å (Se–O–Bi 130°)", "O2": "1 Se at 1.72 Å and 2 Bi at 2.27 and 2.67 Å"}, "shortest_distances_of_other_pairs_Å": {"Bi–Se": 3.46}, "lowest_mixture_of_other_formulas": [{"formula": "Bi2(SeO3)3", "space_group": "P2_1/c", "share_of_atoms": 0.778, "formation_energy_eV_per_atom": -1.053, "structure_is_from": "the Materials Project"}, {"formula": "BiCl3", "space_group": "Cmc2_1", "share_of_atoms": 0.222, "formation_energy_eV_per_atom": -1.15, "structure_is_from": "our own calculations"}], "energy_above_that_mixture_meV_per_atom": -23}, "measured": ["Measured at an unlisted temperature, in space group Pna2_1: a = 11.707 Å, b = 7.047 Å and c = 5.315 Å (Neorganicheskie Materialy 38, 1514, 2002; COD 1532572). The relaxed volume is 1.5% larger. The relaxed crystal is more symmetric than the measured one: its cell's shape differs by strains of up to 1.2%, and its atoms are displaced by up to 0.08 Å.", "Measured on BiSeClO3 (Pna21): volume 18.27 Å³/atom (diffraction)."], "structure": {"cell": {"a": 11.904, "b": 5.336, "c": 7.006}, "sites": [["Bi", "4c", 0.0497, 0.25, 0.2049], ["Se", "4c", 0.2886, 0.25, 0.5131], ["Cl", "4c", 0.4395, 0.25, 0.8913], ["O", "4c", 0.2302, 0.25, 0.2923], ["O", "8d", 0.1166, 0.5112, 0.976]], "relaxed_in": "r²SCAN", "before_relaxation": {"source": "a measured one from the Crystallography Open Database", "space_group": "Pna2_1", "cell": {"a": 11.707, "b": 7.047, "c": 5.315}, "sites": [["Bi", "4a", 0.0491, 0.2069, 0], ["Se", "4a", 0.2139, 0.0189, 0.4968], ["Cl", "4a", 0.0581, 0.3911, 0.4957], ["O", "4a", 0.117, 0.987, 0.7407], ["O", "4a", 0.1205, 0.981, 0.2617], ["O", "4a", 0.2308, 0.2981, 0.0147]]}}, "notes_on_the_results": {"notes": ["DFT reaches this structure both by itself and after a learned potential has taken the relaxation's first steps. No distortion of lower symmetry was looked for, except any that an order of spins or orbitals brings, so the crystal may be unstable against one.", "The crystal's relaxation began in space group Pna2_1 with 24 atoms in the primitive cell, and ended within 0.03 Å of the higher symmetry of space group Pnma.", "Through its 3 Cl and 5 O, Bi shares edges with 4 Bi and 1 Se, and corners with 2 Bi and 3 Se. Through its 3 O, Se shares an edge with 1 Bi, and corners with 3 Bi.", "The formation energy is relative to rhombohedral Bi, trigonal Se, Cl₂ molecules and O₂ molecules.", "Another structure of this formula, one from the Materials Project in space group P2_12_12_1, is level with the crystal, and its volume is about 2% larger.", "The relaxed crystal is itself among the listed phases, one from the Materials Project, and the Materials Project or the COD lists a sample in its space group.", "No moments survive from a start with parallel spins.", "The band gap is indirect, from a point near k = (0, 0.5, 0.13) to the zone-boundary point k = (0.5, 0, 0.5). The least direct gap lies at a point near k = (0, 0.29, 0). Here k is in the reciprocal axes of the conventional cell.", "Without spin–orbit coupling, a wide gap in r²SCAN of an oxide of Bi is typically within about 10% of the measured edge of absorption."]}, "run_times": {"relaxation_and_ground_state": ["r²SCAN single point, 3 runs (24 atoms): from 20 s (18 k-points) to 34 s (24 k-points, spin-polarised) on 4 vCPUs, summing to 88 s.", "r²SCAN relaxation, 4 runs (24 atoms): from 11 s (18 k-points, 4 steps) to 23 s (24 k-points, 9 steps) on 16 vCPUs (AMD EPYC), summing to 60 s.", "r²SCAN single point with band energies, 2 runs (24 atoms, 24 k-points): 22 s (bands at 61 k-points) and 23 s (bands at 52 k-points) on 16 vCPUs (AMD EPYC).", "r²SCAN+SOC single point with band energies, 2 runs (24 atoms, 18 k-points): 24 s (bands at 13 k-points) and 27 s (with a search for the band edges over many further k-points) on 16 vCPUs (AMD EPYC).", "Together these used 47 vCPU-minutes."]}}